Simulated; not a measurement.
{"property": "binding of a point defect to a dislocation", "host": "Ge", "host_structure": "diamond-cubic", "dislocation": "Lomer edge dislocation", "burgers_vector": "1/2⟨110⟩, 4.02 Å long", "line": "⟨110⟩", "glide_plane": "{001}", "form": "5/7 ring (rings as seen along the line)", "defect": "Al in place of Ge", "series": ["Substitutes for Ge, and its vacancy, at the Lomer edge dislocation in Ge, by defect", "Al in place of Ge at the dislocations of Ge, by dislocation", "Substitutional Al at the Lomer edge dislocation in diamond-cubic elements, by host"], "definition": "The defect's energy in the perfect crystal less that at its best place found at the core, each over the same cell without it, so that a positive value means attraction. The defect is defined by the atoms added and removed, and may take any shape. The main value has the Fermi level 12% of the way up each method's own gap, which is about as near to the middle as the clean cores stay neutral in HSE06, and on each side the charge that HSE06 makes stable there, among those found. The cores' own bands keep their filling.", "cell": "A periodic cell of 560 atoms, 16.1 Å long along the line, has two straight dislocations of opposite sign. Each lies 20 Å from the nearest other, and the cell was strained to cancel its mean stress, except along the line. One dislocation takes the defect.", "method": "Plane-wave PAW DFT in our DFT code, at 0 K, with no vibrations or spin–orbit coupling. Every run has a cutoff of 330 eV (the middle of its fade, and below the program's default for many elements), with our DFT code's larger frozen core for Ge, and Gaussian smearing of 0.01 eV. r²SCAN relaxed the structures, at its own lattice. The values in HSE06 and a dielectric-dependent r²SCAN hybrid (5.6% exact exchange, which is 1/ε∞ in r²SCAN) are single points on those. Each supercell's energy follows our DFT code's search for lower electronic states, magnetic ones included. The reference is a perfect supercell of 576 atoms with the same length along the line. Forces are under 0.02 eV/Å, at the k-point (¼, ¼, ¼). Charged cells have Kumagai and Oba's correction, with r²SCAN's static permittivity (a mean of 17.7), and the two cells are aligned by the potential at the atoms farthest from the cores. A charge counts only where our own test finds its carriers bound to the defect, and not spread through the cell or along a core. A carrier that only a hybrid's own relaxation would trap is missed.", "search": "At the core the learned potential PET-MAD made 60 relaxations, from unlike sites and from random leaps. At each charge of the main search another learned potential relaxed 40 starts. DFT relaxed 11 structures: the lowest of those and some sites picked for their strain or bonding, and at other charges its own lowest and some with a bond opened. The perfect crystal was searched likewise, with 3 in DFT.", "known_errors": "This kind of calculation missed its small check against measurements. In Si, r²SCAN binds neutral O 44% and neutral B 90% more strongly than measured, and neutral Au 53% more weakly, though measurements average over sites. A weaker check of sites, mostly against images of nitride alloys, passed with 9 of 10: in eight cases in GaN, AlN and diamond (four from one experiment) r²SCAN puts the solute on the observed side of the core, as its size alone would, and in GaN it picks the dislocation that gathers more Al, but not the one that gathers more Mg. Binding energies in other hosts, and the charge levels, are unchecked. In 15 repeats, a cell with 1.8 times the atoms changed r²SCAN's binding by 0.025 eV (3%) on average, and by up to 0.08 eV (20%) for a charged dopant in GaAs. In 5, a longer line changed it by 0.016 eV (1%) on average. In 29 random cases, two searches from different seeds, one twice as wide and neither with exchanges of atoms, gave main values within 0.05 eV in 25. For a vacancy and an interstitial in SiC they differed by 0.6 and 0.7 eV (19 and 66%). In 6 cases the energy at some charge differed by over 0.1 eV, so the other charges and the levels are less sure. On 67 bindings in 14 semiconductors, r²SCAN in VASP differed by 0.024 eV (2%) on average, and at most by 0.18 eV (43%), for Cu in InP. That leaves out five in which VASP ended in another spin state, and those in which it gave no value. In 58 tests of r²SCAN, PBEsol and RPBE on small cells, these settings gave forces within 0.5% of those at 600 eV with the default cores.", "doubts": ["Some of these results are doubtful; see the notes after them."], "charge": {"at_the_core": -1, "in_the_perfect_crystal": -1}, "binding_energy_eV": {"r²SCAN": 0.59, "HSE06": 0.63, "dielectric-dependent r²SCAN hybrid": 0.61}, "agreement": "All find attraction. They span 0.04 eV, or 7% of their mean size.", "by_charge": {"+1": {"r²SCAN at the core": "leaves holes in a band", "r²SCAN in the perfect crystal": "leaves holes in a band"}, "0": {"r²SCAN at the core": "leaves holes in a band", "r²SCAN in the perfect crystal": "leaves holes in a band"}, "−1": {"r²SCAN at the core": "4 Ge at 2.52–2.66 Å, 0.0 μB", "r²SCAN in the perfect crystal": "4 Ge at 2.45 Å, 0.0 μB", "binding_eV": {"r²SCAN": 0.59, "HSE06": 0.63}}}, "charge_levels": {"about": "Transitions between the charges that count, in eV above the perfect crystal's valence edge, so with no shallow, hydrogen-like ones. HSE06 has only the charges that r²SCAN makes stable in or near its gap, at the core or in the crystal. The core's are given only within the window in which the clean core stays neutral, as judged by the clean array's bands and by opening a bond to trap two carriers.", "HSE06": {"crystal's_gap": 0.77, "in_the_perfect_crystal": "none found", "window": [0.05, 0.14], "at_the_core": "none found", "binding_eV_with_the_Fermi_level_at_the_window's_ends": [0.63, 0.63]}}, "by_place": {"about": "r²SCAN's binding at each unlike place that it relaxed, with the charge −1 there and in the perfect crystal. ", "columns": ["x from the core's middle (Å)", "y", "the clean site's volume (% over the crystal's)", "nearest atoms", "binding (eV)"], "rows": [[0.0, -2.9, 22.3, "4 Ge at 2.52–2.66 Å", 0.59], [0.0, -4.4, 10.2, "4 Ge at 2.52–2.55 Å", 0.38], [-2.3, -1.6, 11.6, "4 Ge at 2.49–2.65 Å", 0.3], [2.8, -0.2, 5.5, "4 Ge at 2.41–2.61 Å", 0.21], [10.1, -7.6, 0.1, "4 Ge at 2.43–2.47 Å", 0.03, "between the dislocations"], [0.0, 4.5, -10.7, "4 Ge at 2.38–2.39 Å", -0.59]]}, "structures_in_r²SCAN": {"about": "Of the main states. Atoms are given in Å from the guest, with z along the line, and at the core y normal to {001}. The crystal's nearest neighbours are 2.46 Å apart. A Löwdin charge depends on its basis, and suits only a comparison of the two places.", "clean_core": {"period_ang": 4.02, "in_8.03_ang_of_line": {"rings_of_3_4_5_or_7_atoms": {"5": 4, "7": 4}, "atoms_without_their_four_usual_neighbours": {}}, "shortest_and_longest_bonds_ang": {"Ge–Ge": [2.37, 2.69]}, "least_and_greatest_bond_angle_deg": [97, 129]}, "at_the_core": {"ang_from_the_core's_middle": 2.9, "side": "away from the extra half-plane (stretched)", "clean_site's_Voronoi_volume_percent_over_the_crystal's": 22.3, "clean_site's_neighbours": {"Ge": 4}, "electron's_potential_energy_at_the_clean_site_over_the_far_atoms'_eV": -0.31, "nearest_atoms": "4 Ge at 2.52–2.66 Å", "ang_off_its_site": 0.03, "host_atoms_that_moved_over_0.3_bonds": 0, "Lowdin_charge_e": 0.16, "moment_added_to_the_cell_muB": 0.0, "charge_correction_eV": 0.04, "atoms": ["Al 0.00 0.00 0.00", "Ge 0.00 -1.56 1.98", "Ge 0.00 -1.56 -1.99", "Ge 2.35 1.24 0.00", "Ge -2.36 1.24 0.00", "Ge 0.00 -0.06 -4.01", "Ge 0.00 -0.06 4.01", "Ge 2.03 -3.09 2.02", "Ge 2.03 -3.09 -2.02", "Ge -2.04 -3.09 -2.02", "Ge -2.04 -3.09 2.02", "Ge 2.80 2.65 1.99", "Ge -2.80 2.65 -1.99", "Ge 2.80 2.65 -1.99", "Ge 4.33 -0.26 0.00", "Ge -2.80 2.65 1.99", "Ge -4.34 -0.26 0.00"]}, "in_the_perfect_crystal": {"nearest_atoms": "4 Ge at 2.45 Å", "ang_off_its_site": 0.0, "host_atoms_that_moved_over_0.3_bonds": 0, "Lowdin_charge_e": 0.14, "moment_added_to_the_cell_muB": 0.0, "charge_correction_eV": 0.04, "atoms": ["Al 0.00 0.00 0.00", "Ge 1.16 -0.82 2.00", "Ge 1.16 -0.82 -2.00", "Ge 0.00 2.45 0.00", "Ge -2.31 -0.82 0.00", "Ge 0.02 -0.01 4.01", "Ge 0.02 -0.01 -4.01", "Ge 1.17 -3.27 2.02", "Ge -3.49 -0.01 1.99", "Ge -2.34 -3.27 0.00", "Ge -1.15 3.29 1.99", "Ge 3.47 -0.01 2.02", "Ge 1.17 -3.27 -2.03", "Ge 2.30 3.29 0.00", "Ge -3.49 -0.01 -1.99", "Ge 3.47 -0.01 -2.03", "Ge -1.15 3.29 -1.99"]}}, "notes_on_the_results": {"doubts": ["In r²SCAN the clean cell would itself take up charge at that Fermi level, so the neutral line isn't the true reference there.", "Our DFT code warned of gap_may_close in HSE06 and the dielectric-dependent r²SCAN hybrid.", "So whatever happens over about 5 Å from a core may owe more to the cell than to a lone dislocation."]}, "run_times": ["r²SCAN relaxation of the host alone in the dipole's cell, with a search for lower electronic states, in our DFT code (560 atoms): 370 s on 32 vCPUs (AMD EPYC).", "a search of a defect's sites and shapes, with the learned potential PET-MAD, 2 runs (560 to 576 atoms): 143 to 156 s each on 16 vCPUs (AMD EPYC).", "r²SCAN relaxation of the defect in the dipole's cell, with a search for lower electronic states, in our DFT code, 11 runs (560 atoms): 27 to 58 s each on one H100.", "relaxations with a learned potential, and not DFT, 6 runs (560 to 576 atoms): 4 to 7 s each on one shared H100.", "HSE06 single point of the defect in the dipole's cell, with a search for lower electronic states, in our DFT code, 2 runs (560 atoms): 46 to 52 s each on one H100.", "HSE06 single point of the host alone in the dipole's cell, with a search for lower electronic states, in our DFT code (560 atoms): 45 s on one H200.", "r²SCAN relaxation of carriers that the clean core traps, in the dipole's cell, with a search for lower electronic states, in our DFT code, 2 runs (560 atoms): 383 to 656 s each on 32 vCPUs (AMD EPYC).", "dielectric-dependent r²SCAN hybrid single point of the defect in the dipole's cell, with a search for lower electronic states, in our DFT code (560 atoms): 62 s on one H100.", "dielectric-dependent r²SCAN hybrid single point of the host alone in the dipole's cell, with a search for lower electronic states, in our DFT code (560 atoms): 55 s on one H200.", "r²SCAN relaxation of the host alone in the perfect supercell, with a search for lower electronic states, in our DFT code (576 atoms): 359 s on 32 vCPUs (AMD EPYC).", "r²SCAN relaxation of the defect in the perfect supercell, with a search for lower electronic states, in our DFT code, 3 runs (576 atoms): 29 to 37 s each on one H100.", "HSE06 single point of the defect in the perfect supercell, with a search for lower electronic states, in our DFT code (576 atoms): 50 s on one H100.", "HSE06 single point of the host alone in the perfect supercell, with a search for lower electronic states, in our DFT code (576 atoms): 46 s on one H200.", "dielectric-dependent r²SCAN hybrid single point of the defect in the perfect supercell, with a search for lower electronic states, in our DFT code (576 atoms): 68 s on one H100.", "dielectric-dependent r²SCAN hybrid single point of the host alone in the perfect supercell, with a search for lower electronic states, in our DFT code (576 atoms): 62 s on one H200."]}